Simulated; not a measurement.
{"formula": "Bi12GeO20", "space_group": "I23", "property": "spin–orbit splittings at the band edges", "method": {"name": "r²SCAN with spin–orbit coupling", "program": "dft", "known_error": "In our tests on 11 semiconductors with no atom heavier than tellurium, r²SCAN's split-off energies were typically 5% under the measured ones (in Carrier and Wei, arXiv:cond-mat/0403409), while its gaps are usually too narrow, and its spin splittings have had only one test against measurement (Sakano et al., arXiv:1205.3005)."}, "notes": ["The bands, and so the gap, were made self-consistent with spin–orbit coupling, with no atom moved.", "Coordinates of k are in the reciprocal axes of the conventional cell.", "The remaining notes are on the crystal's structure and ground state.", "With spin–orbit coupling a gap in r²SCAN is usually too narrow, so it needn't be nearer the real one than the gap without."], "caution": "Some of these results are doubtful; see the notes after them.", "values": {"r²SCAN_gap_without_the_coupling_eV": 2.94, "r²SCAN_gap_with_the_coupling_eV": 2.62, "valence_top_at": "near k = (0.03, 0.02, 0.01)", "conduction_bottom_at": "near k = (0.68, 0, 0)", "valence_spin_splitting_meV": 2, "conduction_spin_splitting_meV": 180}, "measured": ["The measured band gap is 3.25 eV, at an unstated temperature, taken here to be of the form with space group I23 (quoted by Matusevich, thesis, 2011).", "A measured gap includes the effects of vibrations and of spin–orbit coupling, which usually narrow it, and an optical one is lower again by the exciton's binding. Where the gap is indirect, a value that isn't said to be direct or indirect may be the lowest direct gap.", "Measured: band gap 3.25 eV (photoconductivity).", "Measured: band gap 3.2 eV (single crystal)."], "structure": {"cell": {"a": 10.191}, "sites": [["Bi", "24f", 0.0165, 0.1762, 0.6813], ["Ge", "2a", 0, 0, 0], ["O", "8c", 0.1003, 0.1003, 0.1003], ["O", "8c", 0.3049, 0.3049, 0.3049], ["O", "24f", 0.0127, 0.3663, 0.2515]], "relaxed_in": "r²SCAN", "starting_structure": "a measured one from the Crystallography Open Database"}, "ground_state": {"method": "r²SCAN", "program": "dft", "energy_above_hull_meV_per_atom": 0, "magnetic_order": "none"}, "notes_on_the_results": {"notes": ["Without the coupling, the valence edge at Γ is a threefold level. With it, the second pair of levels there lies under 1 meV lower than the first, and the third 4.9 meV lower. The closest fit to one threefold level has a split-off energy of 4.9 meV. That doesn't count as a value, since without the coupling another level lies 306 meV lower, and the coupling here may be strong enough to mingle the two.", "Without the coupling, the conduction edge isn't a threefold level that lies clear of the other bands, so it gets no split-off energy.", "Spins at the valence edge: the band's two branches lie 2.3 meV apart. The edge lies 0.024 Å⁻¹ from Γ, where time reversal makes them meet, and 2.9 meV higher than the band there. That is more than the splitting, so the edge has been moved by something else, and no Rashba coefficient describes it.", "Spins at the conduction edge: the band's two branches lie 175 meV apart. The edge lies 0.199 Å⁻¹ from H, where time reversal makes them meet, and 87 meV lower than the band there. At H the level is fourfold, or nearly, so no one Rashba coefficient describes it. In the directions that were tried, a step of 0.004 Å⁻¹ parts the two levels nearest the gap as an α of up to 0.26 eV Å would, which doesn't count.", "The remaining notes are on the crystal's structure and ground state.", "The ground state's band edges weren't searched for again with spin–orbit coupling, so its gap with that may be too wide.", "Without spin–orbit coupling, a wide gap in r²SCAN of an oxide of Bi is typically within about 10% of the measured edge of absorption."]}, "run_times": {"this_property": ["r²SCAN+SOC single point with band energies (33 atoms, 3×3×3 k-mesh, with a search for the band edges): 13 min on 16 vCPUs (AMD EPYC)."]}}